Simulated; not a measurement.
{"formula": "Pd2Pt2Sn", "space_group": "C2/m", "property": "plasma frequency and Fermi velocity", "method": {"name": "r²SCAN", "program": "The DFT code and BoltzTraP2 26.3.1", "known_error": "In our tests on 28 metals, its plasma frequencies missed the measured ones by 13% in the median and were mostly too high, most of all in the magnets Fe and FeSn, at 1.7 and 2.6 times the measured."}, "notes": ["BoltzTraP2 interpolated the bands from 5348 irreducible k-points. The sums over the Fermi surface are at 300 K, without spin–orbit coupling. The plasma frequency is Drude's, unscreened. All electrons are taken to have one mean free path λ, which isn't calculated. Correlations that make electrons heavier are left out."], "structure": {"cell": {"a": 8.819, "b": 4.073, "c": 6.206, "beta": 134.34}, "sites": [["Pd", "4i", 0.1956, 0, 0.7965], ["Pt", "4i", 0.4009, 0, 0.6005], ["Sn", "2a", 0, 0, 0]], "relaxed_in": "r²SCAN", "starting_structure": "a calculated one from the Alexandria database"}, "values": {"plasma_frequency_eV": 5.5, "rms_fermi_velocity_1e5_m_per_s": 5.8, "resistivity_times_mean_free_path_1e-16_ohm_m2": 10.4, "lowest_plasma_frequency_eV": 5.25, "highest_plasma_frequency_eV": 5.78, "resistivity_times_mean_free_path_along_best_axis_1e-16_ohm_m2": 9.55, "resistivity_times_mean_free_path_along_worst_axis_1e-16_ohm_m2": 10.9}, "ground_state": {"method": "r²SCAN", "program": "dft", "energy_above_hull_meV_per_atom": 47, "magnetic_order": "none"}, "notes_on_the_results": {"notes": ["The plasma frequency is 5.78 eV at 10° from the normal to the bc plane, 5.47 at 10° from c and 5.25 along b, with a root mean square of 5.50. On their own k-mesh, these sums have 0.55 states per eV and atom at the Fermi level.", "The resistivity times λ is 9.55 × 10⁻¹⁶ Ω m² at 11° from the normal to the bc plane, 10.8 along b and 10.9 at 11° from c, with a harmonic mean of 10.4."]}, "run_times": {"this_property": ["r²SCAN single point with band energies, 4 runs (5 atoms, 600 k-points): from 13 s (bands at 280 k-points) to 23 s (bands at 320 k-points) on 4 vCPUs, summing to 67 s.", "r²SCAN single point with band energies, 6 runs (5 atoms, 600 k-points): from 6 s (bands at 982 k-points) to 45 s (bands at 694 k-points) on 16 vCPUs, summing to 99 s.", "BoltzTraP2, band interpolation and Boltzmann transport, 3 runs (5 atoms, 5 bands): from 8 s (280 irreducible k-points) to 23 s (1,963 irreducible k-points) on 4 vCPUs (AMD EPYC), summing to 41 s.", "BoltzTraP2, band interpolation and Boltzmann transport (5 atoms, 5 bands, 5,348 irreducible k-points): 1.9 min on 32 vCPUs (AMD EPYC).", "Together these used 95 vCPU-minutes."]}}